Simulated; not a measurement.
{"series": "A film of a tetragonal (P4mm) perovskite-type crystal (001), 17 cation planes thick, ending in BO₂, at the polar bulk's lattice, between Pd(001) electrodes", "what_changes": "the film", "about": "These values are gathered from the members' own records, and the series may have further members that aren't given here. A pair of members is compared in the methods that have both. The methods disagree on it if two put it in opposite orders, each by more than any stated margin, and it's otherwise too close to tell if one is within that margin. Signs are counted likewise. A percentage is null where the mean size is within the margin. Agreement between methods doesn't show that they're right.", "quantities": [{"quantity": "the electron barrier at the top electrode, with the polarisation pointing towards it, with HSE06's band edges, in eV", "methods_and_checks": ["Each is a shorted, periodic stack at 0 K, relaxed in r²SCAN+rVV10 in VASP from one domain, with interfaces that the learned potential PET-MAD proposed. The other methods are single points on that structure. The electrodes are strained onto the film, by amounts and in cells that can differ between members. An alloy is one ordered arrangement. A stack with an electrode of pure Fe, Co or Ni has collinear spin, and any other has no spin, even if it's magnetic. A barrier is the distance from the Fermi level to the film's band edge, extrapolated to its outermost cations along the straight line of the electrostatic potential at its middle's atoms, whose slope is the field. In a polar (001) fluorite that line is fitted with a tail from each face, which falls to 31% a plane, so its field is the one that the middle would have without the faces' distortions. The values with HSE06's edges are r²SCAN+rVV10's, moved by HSE06's shift of the edge in the film's bulk, so for one bulk their changes are r²SCAN+rVV10's own. These ideal interfaces miss our marks against measured ones, which are rough, oxidised and full of defects. Our 52 barriers with HSE06's edges are a mean of 0.6 eV (28%) off, counting three that we couldn't calculate as wholly wrong, and their changes between electrodes 0.47 eV (94%), with 71% of signs right. In GaN the Fermi level always came out too near the valence band, by up to 1.2 eV. In our own tests, HSE06 in the whole stack differed from its edges alone by a mean of 0.15 eV, and by up to 0.7 (25%). An electrode twice as thick moved two stacks' barriers by up to 0.07 eV (3%), and Quantum ESPRESSO matched VASP's PBEsol barriers to a mean of 0.01 eV (under 1%). Faces of nearly the same energy can have very different barriers, and the search can miss a lower one. Between HfO₂, Hf₀.₅Zr₀.₅O₂ and ZrO₂ on one electrode, beyond the usual shift between those films, 30% of the barriers differed by over 0.25 eV (14% of their mean), and the worst by 2.5 eV, which can reverse the change on switching. So such a difference may come from the face that was found, and not from the film or electrode."]}, {"quantity": "the electron barrier at the top electrode, with the polarisation pointing towards it, in eV", "methods_and_checks": ["Each is a shorted, periodic stack at 0 K, relaxed in r²SCAN+rVV10 in VASP from one domain, with interfaces that the learned potential PET-MAD proposed. The other methods are single points on that structure. The electrodes are strained onto the film, by amounts and in cells that can differ between members. An alloy is one ordered arrangement. A stack with an electrode of pure Fe, Co or Ni has collinear spin, and any other has no spin, even if it's magnetic. A barrier is the distance from the Fermi level to the film's band edge, extrapolated to its outermost cations along the straight line of the electrostatic potential at its middle's atoms, whose slope is the field. In a polar (001) fluorite that line is fitted with a tail from each face, which falls to 31% a plane, so its field is the one that the middle would have without the faces' distortions. These ideal interfaces miss our marks against measured ones, which are rough, oxidised and full of defects. Our 52 barriers with HSE06's edges are a mean of 0.6 eV (28%) off, counting three that we couldn't calculate as wholly wrong, and their changes between electrodes 0.47 eV (94%), with 71% of signs right. In GaN the Fermi level always came out too near the valence band, by up to 1.2 eV. In our own tests, HSE06 in the whole stack differed from its edges alone by a mean of 0.15 eV, and by up to 0.7 (25%). An electrode twice as thick moved two stacks' barriers by up to 0.07 eV (3%), and Quantum ESPRESSO matched VASP's PBEsol barriers to a mean of 0.01 eV (under 1%). Faces of nearly the same energy can have very different barriers, and the search can miss a lower one. Between HfO₂, Hf₀.₅Zr₀.₅O₂ and ZrO₂ on one electrode, beyond the usual shift between those films, 30% of the barriers differed by over 0.25 eV (14% of their mean), and the worst by 2.5 eV, which can reverse the change on switching. So such a difference may come from the face that was found, and not from the film or electrode."]}, {"quantity": "the electron barrier at the top electrode, with the polarisation pointing away from it, with HSE06's band edges, in eV", "methods_and_checks": ["Each is a shorted, periodic stack at 0 K, relaxed in r²SCAN+rVV10 in VASP from one domain, with interfaces that the learned potential PET-MAD proposed. The other methods are single points on that structure. The electrodes are strained onto the film, by amounts and in cells that can differ between members. An alloy is one ordered arrangement. A stack with an electrode of pure Fe, Co or Ni has collinear spin, and any other has no spin, even if it's magnetic. A barrier is the distance from the Fermi level to the film's band edge, extrapolated to its outermost cations along the straight line of the electrostatic potential at its middle's atoms, whose slope is the field. In a polar (001) fluorite that line is fitted with a tail from each face, which falls to 31% a plane, so its field is the one that the middle would have without the faces' distortions. The values with HSE06's edges are r²SCAN+rVV10's, moved by HSE06's shift of the edge in the film's bulk, so for one bulk their changes are r²SCAN+rVV10's own. These ideal interfaces miss our marks against measured ones, which are rough, oxidised and full of defects. Our 52 barriers with HSE06's edges are a mean of 0.6 eV (28%) off, counting three that we couldn't calculate as wholly wrong, and their changes between electrodes 0.47 eV (94%), with 71% of signs right. In GaN the Fermi level always came out too near the valence band, by up to 1.2 eV. In our own tests, HSE06 in the whole stack differed from its edges alone by a mean of 0.15 eV, and by up to 0.7 (25%). An electrode twice as thick moved two stacks' barriers by up to 0.07 eV (3%), and Quantum ESPRESSO matched VASP's PBEsol barriers to a mean of 0.01 eV (under 1%). Faces of nearly the same energy can have very different barriers, and the search can miss a lower one. Between HfO₂, Hf₀.₅Zr₀.₅O₂ and ZrO₂ on one electrode, beyond the usual shift between those films, 30% of the barriers differed by over 0.25 eV (14% of their mean), and the worst by 2.5 eV, which can reverse the change on switching. So such a difference may come from the face that was found, and not from the film or electrode."], "members": [{"member": "BaTiO₃", "note": "Its cell has 16 Å², with an electrode strained by up to 2%. It has doubts on the k-mesh. ", "HSE06's edges on r²SCAN+rVV10's line-up": 0.8}, {"member": "KNbO₃", "note": "Its cell has 16 Å², with an electrode strained by up to 2%. It has doubts on the k-mesh. ", "HSE06's edges on r²SCAN+rVV10's line-up": 0.19}, {"member": "PbTiO₃", "note": "Its cell has 15 Å², with an electrode strained by up to 1%. It has doubts on spin and carriers that may spill into the film in r²SCAN+rVV10.", "HSE06's edges on r²SCAN+rVV10's line-up": 1.58}, {"member": "PbZr₀.₅Ti₀.₅O₃", "note": "Its cell has 32 Å², with an electrode strained by up to 2%. It has doubts on spin.", "HSE06's edges on r²SCAN+rVV10's line-up": 2.03}]}, {"quantity": "the electron barrier at the top electrode, with the polarisation pointing away from it, in eV", "methods_and_checks": ["Each is a shorted, periodic stack at 0 K, relaxed in r²SCAN+rVV10 in VASP from one domain, with interfaces that the learned potential PET-MAD proposed. The other methods are single points on that structure. The electrodes are strained onto the film, by amounts and in cells that can differ between members. An alloy is one ordered arrangement. A stack with an electrode of pure Fe, Co or Ni has collinear spin, and any other has no spin, even if it's magnetic. A barrier is the distance from the Fermi level to the film's band edge, extrapolated to its outermost cations along the straight line of the electrostatic potential at its middle's atoms, whose slope is the field. In a polar (001) fluorite that line is fitted with a tail from each face, which falls to 31% a plane, so its field is the one that the middle would have without the faces' distortions. These ideal interfaces miss our marks against measured ones, which are rough, oxidised and full of defects. Our 52 barriers with HSE06's edges are a mean of 0.6 eV (28%) off, counting three that we couldn't calculate as wholly wrong, and their changes between electrodes 0.47 eV (94%), with 71% of signs right. In GaN the Fermi level always came out too near the valence band, by up to 1.2 eV. In our own tests, HSE06 in the whole stack differed from its edges alone by a mean of 0.15 eV, and by up to 0.7 (25%). An electrode twice as thick moved two stacks' barriers by up to 0.07 eV (3%), and Quantum ESPRESSO matched VASP's PBEsol barriers to a mean of 0.01 eV (under 1%). Faces of nearly the same energy can have very different barriers, and the search can miss a lower one. Between HfO₂, Hf₀.₅Zr₀.₅O₂ and ZrO₂ on one electrode, beyond the usual shift between those films, 30% of the barriers differed by over 0.25 eV (14% of their mean), and the worst by 2.5 eV, which can reverse the change on switching. So such a difference may come from the face that was found, and not from the film or electrode."], "members": [{"member": "BaTiO₃", "note": "Its cell has 16 Å², with an electrode strained by up to 2%. It has doubts on the k-mesh. ", "PBEsol": 0.29, "LDA": 0.27, "RPBE": 0.33}, {"member": "KNbO₃", "note": "Its cell has 16 Å², with an electrode strained by up to 2%. It has doubts on the k-mesh. ", "r²SCAN+rVV10": -0.04, "PBEsol": -0.08, "LDA": -0.11, "RPBE": -0.09, "TASK": 0.03}, {"member": "PbTiO₃", "note": "Its cell has 15 Å², with an electrode strained by up to 1%. It has doubts on spin and carriers that may spill into the film in r²SCAN+rVV10.", "r²SCAN+rVV10": 1.05, "PBEsol": 0.86, "LDA": 0.81, "RPBE": 0.9, "TASK": 1.29}, {"member": "PbZr₀.₅Ti₀.₅O₃", "note": "Its cell has 32 Å², with an electrode strained by up to 2%. It has doubts on spin.", "r²SCAN+rVV10": 1.73, "PBEsol": 1.46, "LDA": 1.41, "RPBE": 1.52, "TASK": 2.06}]}, {"quantity": "the upward polarisation in the film's middle, as a share of the bulk's at the same strain, after relaxing from the upward state", "methods_and_checks": ["Each is a shorted, periodic stack at 0 K, relaxed in r²SCAN+rVV10 in VASP from one domain, with interfaces that the learned potential PET-MAD proposed. The other methods are single points on that structure. The electrodes are strained onto the film, by amounts and in cells that can differ between members. An alloy is one ordered arrangement. A stack with an electrode of pure Fe, Co or Ni has collinear spin, and any other has no spin, even if it's magnetic. The barriers' changes on switching also miss our mark. Eight are a mean of 0.7 eV (130%) from measured ones, which is worse than guessing no change. SrRuO₃'s screening length on BaTiO₃ is 2.1 and 3.4 times two measured ones. An electrode twice as thick moved two stacks' changes by 0.05 eV (14 and 10%). Faces of nearly the same energy can have very different barriers, and the search can miss a lower one. Between HfO₂, Hf₀.₅Zr₀.₅O₂ and ZrO₂ on one electrode, beyond the usual shift between those films, 30% of the barriers differed by over 0.25 eV (14% of their mean), and the worst by 2.5 eV, which can reverse the change on switching. So such a difference may come from the face that was found, and not from the film or electrode."], "members": [{"member": "BaTiO₃", "note": "Its cell has 16 Å², with an electrode strained by up to 2%. It has doubts on the k-mesh. ", "r²SCAN+rVV10": 0.76}, {"member": "KNbO₃", "note": "Its cell has 16 Å², with an electrode strained by up to 2%. It has doubts on the k-mesh. ", "r²SCAN+rVV10": 0.81}, {"member": "PbTiO₃", "note": "Its cell has 15 Å², with an electrode strained by up to 1%. It has doubts on spin and carriers that may spill into the film in r²SCAN+rVV10.", "r²SCAN+rVV10": 0.82}, {"member": "PbZr₀.₅Ti₀.₅O₃", "note": "Its cell has 32 Å², with an electrode strained by up to 2%. It has doubts on spin.", "r²SCAN+rVV10": 0.91}]}, {"quantity": "the top electrode's electron barrier with the polarisation pointing away from it, less that with it pointing towards it, in eV", "methods_and_checks": ["Each is a shorted, periodic stack at 0 K, relaxed in r²SCAN+rVV10 in VASP from one domain, with interfaces that the learned potential PET-MAD proposed. The other methods are single points on that structure. The electrodes are strained onto the film, by amounts and in cells that can differ between members. An alloy is one ordered arrangement. A stack with an electrode of pure Fe, Co or Ni has collinear spin, and any other has no spin, even if it's magnetic. A barrier is the distance from the Fermi level to the film's band edge, extrapolated to its outermost cations along the straight line of the electrostatic potential at its middle's atoms, whose slope is the field. In a polar (001) fluorite that line is fitted with a tail from each face, which falls to 31% a plane, so its field is the one that the middle would have without the faces' distortions. A cubic electrode on a perovskite starts from one registry in both polarities, and otherwise each polarity has its own lowest interfaces. A change in their bonding can outweigh the imperfect screening, and reverse the sign. The barriers' changes on switching also miss our mark. Eight are a mean of 0.7 eV (130%) from measured ones, which is worse than guessing no change. SrRuO₃'s screening length on BaTiO₃ is 2.1 and 3.4 times two measured ones. An electrode twice as thick moved two stacks' changes by 0.05 eV (14 and 10%). Faces of nearly the same energy can have very different barriers, and the search can miss a lower one. Between HfO₂, Hf₀.₅Zr₀.₅O₂ and ZrO₂ on one electrode, beyond the usual shift between those films, 30% of the barriers differed by over 0.25 eV (14% of their mean), and the worst by 2.5 eV, which can reverse the change on switching. So such a difference may come from the face that was found, and not from the film or electrode."]}, {"quantity": "the top electrode's effective screening length, in Å", "methods_and_checks": ["Each is a shorted, periodic stack at 0 K, relaxed in r²SCAN+rVV10 in VASP from one domain, with interfaces that the learned potential PET-MAD proposed. The other methods are single points on that structure. The electrodes are strained onto the film, by amounts and in cells that can differ between members. An alloy is one ordered arrangement. A stack with an electrode of pure Fe, Co or Ni has collinear spin, and any other has no spin, even if it's magnetic. A barrier is the distance from the Fermi level to the film's band edge, extrapolated to its outermost cations along the straight line of the electrostatic potential at its middle's atoms, whose slope is the field. In a polar (001) fluorite that line is fitted with a tail from each face, which falls to 31% a plane, so its field is the one that the middle would have without the faces' distortions. The effective screening length is ε₀ times the barrier's change on switching, over the displacement field's. A cubic electrode on a perovskite starts from one registry in both polarities, and otherwise each polarity has its own lowest interfaces. A change in their bonding can outweigh the imperfect screening, and reverse the sign. The barriers' changes on switching also miss our mark. Eight are a mean of 0.7 eV (130%) from measured ones, which is worse than guessing no change. SrRuO₃'s screening length on BaTiO₃ is 2.1 and 3.4 times two measured ones. An electrode twice as thick moved two stacks' changes by 0.05 eV (14 and 10%). Faces of nearly the same energy can have very different barriers, and the search can miss a lower one. Between HfO₂, Hf₀.₅Zr₀.₅O₂ and ZrO₂ on one electrode, beyond the usual shift between those films, 30% of the barriers differed by over 0.25 eV (14% of their mean), and the worst by 2.5 eV, which can reverse the change on switching. So such a difference may come from the face that was found, and not from the film or electrode."]}, {"quantity": "the field along the polarisation, in MV/cm", "methods_and_checks": ["Each is a shorted, periodic stack at 0 K, relaxed in r²SCAN+rVV10 in VASP from one domain, with interfaces that the learned potential PET-MAD proposed. The other methods are single points on that structure. The electrodes are strained onto the film, by amounts and in cells that can differ between members. An alloy is one ordered arrangement. A stack with an electrode of pure Fe, Co or Ni has collinear spin, and any other has no spin, even if it's magnetic. A barrier is the distance from the Fermi level to the film's band edge, extrapolated to its outermost cations along the straight line of the electrostatic potential at its middle's atoms, whose slope is the field. In a polar (001) fluorite that line is fitted with a tail from each face, which falls to 31% a plane, so its field is the one that the middle would have without the faces' distortions. A cubic electrode on a perovskite starts from one registry in both polarities, and otherwise each polarity has its own lowest interfaces. A change in their bonding can outweigh the imperfect screening, and reverse the sign. The barriers' changes on switching also miss our mark. Eight are a mean of 0.7 eV (130%) from measured ones, which is worse than guessing no change. SrRuO₃'s screening length on BaTiO₃ is 2.1 and 3.4 times two measured ones. An electrode twice as thick moved two stacks' changes by 0.05 eV (14 and 10%). Faces of nearly the same energy can have very different barriers, and the search can miss a lower one. Between HfO₂, Hf₀.₅Zr₀.₅O₂ and ZrO₂ on one electrode, beyond the usual shift between those films, 30% of the barriers differed by over 0.25 eV (14% of their mean), and the worst by 2.5 eV, which can reverse the change on switching. So such a difference may come from the face that was found, and not from the film or electrode."]}]}